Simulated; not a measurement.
{"formula": "Ba4Zr3S10", "space_group": "I4/mmm", "property": "large polarons", "method": {"name": "r²SCAN+rVV10, by Fröhlich's model and Feynman's solution of it, from the band masses, the Born charges and the vibrations at Γ, with the response to a field in r²SCAN", "program": "dft", "known_error": "In our tests on six simple semiconductors and halides, the electrons' coupling lay within 20% of the value that follows from measurements in five (listed by Devreese, arXiv:cond-mat/0004497) and was half of it in CuCl (whose measured phonon we took from memory), and holes, edges of d or f bands and compounds of Pb, Bi or Po weren't tested."}, "notes": ["Masses are in electron masses, at the polar phonons' energy from each band edge, and α is the Fröhlich coupling. The model leaves out short-range forces, which can trap a carrier whatever its α.", "Here k is in the reciprocal vectors of the cell that is given."], "caution": "Some of these results are doubtful; see the notes after them.", "values": {"electron_frohlich_coupling": null, "electron_polaron_binding_meV": null, "electron_polaron_mass_m_e": null, "hole_frohlich_coupling": 2.42, "hole_polaron_binding_meV": 87, "hole_polaron_mass_m_e": 2.2, "mean_longitudinal_polar_phonon_meV": 35}, "structure": {"cell": {"a": 5.001, "c": 35.61}, "sites": [["Ba", "4e", 0, 0, 0.3001], ["Ba", "4e", 0, 0, 0.4322], ["Zr", "2a", 0, 0, 0], ["Zr", "4e", 0, 0, 0.143], ["S", "4c", 0, 0.5, 0], ["S", "4e", 0, 0, 0.0705], ["S", "4e", 0, 0, 0.2132], ["S", "8g", 0, 0.5, 0.1392]], "relaxed_in": "r²SCAN+rVV10", "starting_structure": "a calculated one from the Materials Project"}, "ground_state": {"method": "r²SCAN+rVV10", "program": "dft", "energy_above_hull_meV_per_atom": 13, "magnetic_order": "none"}, "notes_on_the_results": {"notes": ["ε∞ is 7.40 and ε₀ is 62.2, and 1/ε∞ − 1/ε₀, as a mean over directions, is 0.118. The longitudinal polar modes that screen most lie between 25 and 53 meV.", "Electrons, at Γ: by our interpolation, one of their bands is flat, or curves the other way, in some direction, so no mass is given, and the model isn't applied.", "Holes, at the zone-boundary point k = (0.5, 0.5, 0): the conductivity mass is 1.3, and α uses ⟨√m⟩² = 1.0. Summed over the polar modes, α is 2.42, and with a mean phonon of 35 meV the length √(ħ/2mω) is 10.4 Å. The polaron is bound by 86.6 meV, and its mass is 2.2. With the band's anisotropy, the coupling adds to the polaron's mass, to first order, as α = 2.74 would in a round band. By direction and band, the masses run from about 0.62 to 2.3 or more, so one mass stands for them only roughly.", "Each band within 0.12 eV of an edge is calculated out to 0.4 Å⁻¹ from it, and interpolated smoothly between the calculated directions. The conductivity mass is from the carriers' mean squared speed in those bands, by Boltzmann's weights. Their kT is set to two fifths of the phonons' energy, so that a parabolic band's current would be carried at that energy.", "For the coupling and the range of masses, a band is taken as a parabola in each direction, which understates α and the polaron's mass where it flattens further out. Where it doesn't reach the phonons' energy, the parabola is fitted where it comes nearest to that, and is rough. In the coupling, a split-off band counts by its Boltzmann factor at 300 K, or is left out if it's over 0.04 eV away and flat in some direction. A polaron's mass is the conductivity mass times the factor that Feynman's whole solution gives for the ellipsoid that best fits its band.", "With so narrow a calculated gap, ε∞ and a light band's mass can be far off, and the polarons' values with them.", "The remaining notes are on the crystal's structure and ground state.", "At its size, the gap in r²SCAN+rVV10 is typically 20 to 40% too narrow, by our tests, and can be under half the real one."]}, "run_times": {"this_property": ["r²SCAN+rVV10 finite-difference Γ-point phonons with their ground state, 2 runs (17 atoms): 96 s (49 k-points) and 3.4 min (200 k-points) on 16 vCPUs (AMD EPYC).", "r²SCAN DFPT permittivity and Born charges with their ground state (17 atoms, 49 k-points, 200-point k-mesh for the density and further k-points of its own for the field's response): 78 s on 16 vCPUs (AMD EPYC).", "r²SCAN+rVV10 single point with band energies, 3 runs (17 atoms, 49 k-points): from 8 s (bands at 49 k-points) to 97 s (bands at 338 k-points) on 16 vCPUs, summing to 1.9 min.", "Together these used 2.2 vCPU-hours."]}}